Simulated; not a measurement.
{"formula": "CaF2", "space_group": "Pnma", "property": "point defect", "of": {"defect": "Cl on F's site", "site": ["F", "4c", 0.479, 0.25, 0.8355]}, "method": {"name": "r²SCAN supercell at one k-point, searched from several starting structures in PBEsol, relaxed in VASP, given its energies by single points in our DFT code, corrected for its size, and set against HSE06's band edges", "program": "VASP 6.6.1 for the supercells' structures, with our DFT code for their energies, our DFT code for the band edges and the permittivity, and pydefect 0.10.1 for the correction", "known_error": "This sort of defect wasn't checked systematically, but donors' levels deeper than 0.1 eV were 0.4 eV from measured ones on average, and anion vacancies' 0.6 eV; formation energies were 0.5 eV off for Schottky and Frenkel pairs, nearly all in halides, and a like calculation of neutral oxygen vacancies was 0.8 eV off. All those tests but the oxygen vacancies' had VASP's energies for the supercells, and not our DFT code's. The cells weren't relaxed again in our DFT code, which would usually change the energies only slightly. A capture's relaxation and emission peak are more sensitive to that."}, "notes": ["The remaining notes are on the crystal's structure and ground state.", "A real form can lie above another if it is made at high pressure or temperature. DFT can also misrank two forms, as r²SCAN puts rutile above anatase, and hcp Co above bcc.", "The gap of a halide in r²SCAN is typically 25 to 35% too narrow, by our tests."], "caution": "Some of these results are doubtful; see the notes after them.", "values": {"host_band_gap_eV": 10.02, "stable_charges": null, "transition_levels": [{"charges": "+4/+3", "above_valence_band_eV": null, "below_conduction_band_eV": null}, {"charges": "+3/+2", "above_valence_band_eV": 0.19, "below_conduction_band_eV": 9.83}, {"charges": "+2/+1", "above_valence_band_eV": 1.54, "below_conduction_band_eV": 8.48}, {"charges": "+1/0", "above_valence_band_eV": 1.63, "below_conduction_band_eV": 8.39}], "formation_energy_with_fermi_level_at_valence_band_top_eV": {"+4": null, "+3": -2.3, "+2": null, "+1": -0.58, "0": 1.05, "-1": 11.4, "-2": 22.04}, "formation_energy_with_fermi_level_in_mid_gap_eV": 1.05, "growth_for_these_energies": {"favours_the_defect": "most", "chemical_potentials_from_elements_at_0_K_eV": {"Cl": -4.32, "F": -6.32}, "in_equilibrium_with": ["solid Ca₇Cl₂F₁₂ (structure by analogy)"]}, "unpaired_electrons": {"+4": null, "+3": 1, "+2": null, "+1": 1, "0": 0}, "capture_of_a_carrier": {"charge_before": 1, "captures": "electron", "zero_phonon_line_eV": 8.39, "relaxation_energy_eV": 1.84, "mean_phonon_energy_meV": 45, "huang_rhys_factor": 41.1, "classical_barrier_to_nonradiative_capture_eV": 5.81, "emission_peak_if_radiative_eV": 6.54, "emission_width_at_300_K_eV": 0.81}}, "structure": {"cell": {"a": 5.927, "b": 3.563, "c": 6.972}, "sites": [["Ca", "4c", 0.2492, 0.25, 0.111], ["F", "4c", 0.3573, 0.25, 0.426], ["F", "4c", 0.479, 0.25, 0.8355]], "relaxed_in": "r²SCAN", "starting_structure": "a calculated one from the Materials Project"}, "ground_state": {"method": "r²SCAN", "program": "our DFT code", "energy_above_hull_meV_per_atom": 35, "magnetic_order": "none"}, "notes_on_the_results": {"notes": ["Charges from +4 to −2 were calculated, in a supercell of 72 atoms whose images lie 9.8 Å apart. There, at one mean-value k-point, away from Γ, VASP relaxed 26 defect structures with PBEsol, and then, with r²SCAN, the best at each charge that the defect held. A relaxation stops, often at its first step in the second functional, once it is predicted to gain under 4 meV more in the first or 8 meV in the second, and that gain is counted. One that runs out of steps may have up to 50 meV left. The size correction (after Kumagai and Oba) uses a static permittivity of 10.0 to 11.6 by axis. Of two sites it is on the one that is lowest at a charge of 0, by 0.73 eV in PBEsol. Its other charges were started only there, and on another site its levels may differ.", "Aligned by the mean electrostatic potential, HSE06's valence-band top lies 1.04 eV below r²SCAN's, and its conduction-band bottom 0.25 eV above r²SCAN's, whose gap is 8.73 eV with the supercell's settings. Unless it is said below, a deep level stays put while those edges move, so its depth changes by that edge's shift.", "The formation energies and levels are from single points in our DFT code with r²SCAN, at the same k-point, on the structures that VASP relaxed: the perfect cell's and the defect's at charges of +4, +3, +2, +1, 0, −1 and −2. The elements' energies are our DFT code's too, as the chemical potentials are. The structures, the spins, the orbitals that decide which states count and the relaxation that follows a capture are VASP's. So are r²SCAN's own gap and band edges above, and the energy by which the perfect crystal traps a carrier, which therefore compares only roughly with the energies here.", "No negative state was found to be stable in the gap (though the crossing (0/−1) lies only 0.33 eV inside the conduction band).", "At a charge of 0, it has 5 Ca at 2.64 to 2.75 Å and 9 F at 2.78 to 3.17 Å, where F had 5 Ca at 2.35 to 2.73 Å and 9 F at 2.73 to 3.19 Å. At a charge of +1, with one unpaired electron and 57% of the atoms' spin on one Cl, it has 7 F at 2.46 to 2.99 Å and 5 Ca at 2.72 to 2.80 Å, where F had 5 Ca at 2.35 to 2.73 Å and 7 F at 2.73 to 2.94 Å. At a charge of +2, it has 4 F at 1.85 to 2.75 Å and 2 Ca at 2.65 to 2.88 Å, where F had 5 Ca at 2.35 to 2.73 Å and 5 F at 2.73 to 2.79 Å (of which 3 Ca are now 2.73 to 3.25 Å away and 1 F is now 3.04 Å away), and lies 0.5 Å off the site, and one F atom has moved 1.2 Å towards the defect's site. At a charge of +3, with one unpaired electron and 65% of the atoms' spin on one Cl and two F, it has 4 F at 1.79 to 2.57 Å and 2 Ca at 2.67 to 2.84 Å, where F had 5 Ca at 2.35 to 2.73 Å and 5 F at 2.73 to 2.79 Å (of which 3 Ca are now 2.81 to 3.22 Å away and 1 F is now 3.15 Å away), and lies 0.5 Å off the site, and one F atom has moved 1.2 Å towards the defect's site. At a charge of +4, it has 4 F at 1.79 to 1.85 Å and 2 Ca at 2.82 Å, where F had 5 Ca at 2.35 to 2.73 Å and 5 F at 2.73 to 2.79 Å (of which 3 Ca are now 3.00 to 3.15 Å away and 1 F is now 3.11 Å away), and lies 0.5 Å off the site, and 4 F atoms have moved 0.7 to 0.9 Å towards the defect's site.", "At a charge of +1 the defect can capture an electron from the conduction-band bottom, which frees 8.39 eV. The atoms then move, by 3.3 amu^½ Å in mass-weighted distance, and give 1.84 eV to phonons, so the emission peaks at 6.54 eV. Of that relaxation, 0.67 eV is the correction for the cell's size, mostly for the ions' polarisation beyond it. The motion and its forces are only those within the cell. By the forces that set off that motion, the phonons' mean energy is 45 meV, and so the Huang–Rhys factor is 41. That makes the band 0.68 eV wide at half its height in the cold, and 0.81 eV at 300 K. The two states' parabolas cross 5.8 eV up, which is the classical barrier to capture without light. Any error in HSE06's gap passes into these energies. Stiff modes rule the phonons' mean energy, so the Huang–Rhys factor is a lower bound. The electron is taken from its band's edge, though by this method it first traps itself in this crystal, by 0.62 eV, which would lower the zero-phonon line by as much. In our tests in GaN, this method's emission peaks were 0.15 to 0.9 eV too low.", "That near the valence-band top, and at so high a charge, (+4/+3) and (+3/+2) may not lie in the gap at all, given the error of the correction for the cell's size.", "Cl₂ and F₂ are taken as no richer than at 1000 K and 1 bar, and all else is at 0 K. With the Fermi level near enough to the valence-band top its energy is below zero, so it would form until it had pushed the Fermi level back.", "At a charge of −1 and −2, where it isn't stable, the last carriers may be the band's own, which only so small a cell holds near the defect. The size correction reaches 3.7 eV, so the energy at a charge of +4 and +3 is less sure. The level (+3/+2) lies inside r²SCAN's own valence band, and would leave the gap if it moved with that edge to HSE06's. By this method, the last hole at a charge of +4, +3, +2 and +1 is bound hardly more deeply, if at all, than one that traps itself in the perfect crystal, which gains 1.85 eV with its self-interaction avoided. So it may belong or pass to the host, and those charges may not be stable. The charges +3 and +1 came out stable by no more than this method's error, so they may not all be stable. No charge more positive than +4 was calculated, though it may reach one, so a level may be missing, and the formation energy too high. An electron that might trap itself beside it wasn't sought. Only the nearest neighbours are listed, so longer bonds may be left out. HSE06 often makes so wide a gap too narrow, by a few tenths of an eV or, in the widest, by over 2 eV, so levels may lie further from one edge or both than is given, and one just inside the true gap may be missed. The edges' error also passes into the formation energies of charged states, and of those with a shallow or localised carrier.", "With two or more holes, this defect may have a lower structure than the search found, since the atoms around it can then bond or move in more ways than were tried. So the values that this is likeliest to change aren't given, and the others are for the structures that were found.", "The remaining notes are on the crystal's structure and ground state.", "The crystal lies 35 meV per atom above another structure of this formula, a measured one (COD 2300449) in space group Fm-3m."]}, "run_times": {"this_property": ["Our DFT code, r²SCAN single point, 9 runs: from 6 s (12 atoms, 60 k-points) to 2.1 min (72 atoms, 1 k-point, spin-polarised, charged cell) on 4 vCPUs, summing to 10 min.", "Our DFT code, HSE06 single point (12 atoms, 32 k-points): 14 s on 16 vCPUs (AMD EPYC).", "Our DFT code, r²SCAN single point with band energies (12 atoms, 160 k-points, bands at 4 k-points): 9 s on 4 vCPUs (AMD EPYC).", "Our DFT code, r²SCAN DFPT Γ-point phonons, permittivity and Born charges with their ground state (12 atoms, 60 k-points, further k-points of its own for the field's response): 15 s on 16 vCPUs (AMD EPYC).", "pydefect, finite-size charge corrections, 28 runs: 2 to 3 s each on 4 vCPUs (AMD EPYC), summing to 71 s.", "Its runs, timed or not, include those on the perfect crystal, and any on an element, but not those behind its hull of competing phases."]}}